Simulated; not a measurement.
{"material": "amorphous Al₅₆Hf₃₄Ti₁₀ oxide", "family": "amorphous high-κ oxides", "design": {"base": "Al", "second": "Ti", "second_percent": 10, "third": "Hf", "third_percent": 34, "fourth": null, "fourth_percent": 0, "nitrogen": 0}, "nominal_atomic_percent": {"Al": 20.59, "Hf": 12.5, "O": 63.24, "Ti": 3.68}, "method": "One cell of this glass, which learned potentials quenched from the melt and DFT then relaxed. One cell's values scatter about the glass's. Springs kept the hot anions from pairing. So fast a quench leaves more disorder than a real glass has, and the composition may really crystallise or unmix. VASP then calculated the cells in r²SCAN+rVV10 at one k-point, without spin. A learned potential proposes how the ions follow a strain or a field, and directions in which it slides are pinned. That can leave one cell's modulus a fifth too high. The moduli are Voigt's averages, an upper bound. Neighbours are counted within 1.32 times the cation's usual distance to its three nearest anions, and their means are over the cations. The mean bond length averages each kind of bond's median. The formation energy is from the elements' crystals and molecules, with no correction. The electrons' responses are plain r²SCAN's. The spectrum is of independent electrons on a finer mesh, with the empty bands raised by HSE06's shift. Tauc's line is fitted where α is 30,000 to 100,000 per cm, and no gap is given where it ends well below the cells' lowest transitions. The index is at 633 nm, from ε∞ in a finite field, with that spectrum's dispersion.", "check_against_measurements": {"summary": "Against measurements on dense films and bulk glasses of oxides and oxynitrides, this method's mean error, and its root-mean-square error in a change, were: density 1% low and 5% (45 cases); Young's modulus 18% low and 21% (29 cases); index 1% high and 3% (34 cases); dielectric constant κ 3% low and 37% (76 cases); Tauc gap 13% low and 23% (31 cases, and 1 with no value). Over amorphous materials of all sorts, they were 1% high and 2% for 50 bond lengths, and 1% high and 13% for 53 coordination numbers. No formation energy or thermal conductivity was compared.", "properties": {"density": {"bar": "met", "least_change_taken_as_resolved": "12%"}, "Young's modulus": {"bar": "missed, with an error in a change of 21% (23% among films), against a bar of 11% and 64% for predicting no change", "least_change_taken_as_resolved": "26%"}, "refractive index": {"bar": "missed, with an error in a change of 4.1% among films, against a bar of 3.5% and 19% for predicting no change", "least_change_taken_as_resolved": "7%"}, "dielectric constant κ": {"bar": "missed, with an error in a change of 37% (45% among films), against a bar of 15% and 90% for predicting no change", "least_change_taken_as_resolved": "57%"}, "Tauc gap": {"bar": "missed, with an error in a change of 23%, against a bar of 9% and 39% for predicting no change", "least_change_taken_as_resolved": "26%"}, "mean bond length": {"bar": "missed, with an error in a change of 2.7% among films, against a bar of 2% and 22% for predicting no change", "least_change_taken_as_resolved": "4%"}, "mean coordination number": {"bar": "missed, with an error in a change of 13% (15% among films), against a bar of 10% and 69% for predicting no change", "least_change_taken_as_resolved": "17%"}}}, "atoms_in_the_cell": {"Al": 20, "Hf": 12, "O": 62, "Ti": 4}, "density_g_per_cm3": 5.563, "youngs_modulus_gpa": 128.607, "mean_coordination": 5.361, "mean_bond_length_angstrom": 1.944, "formation_energy_ev_per_atom": -3.398, "bulk_modulus_gpa": 110.477, "shear_modulus_gpa": 49.238, "failures": [], "structure_from_the_learned_potential": {"cubic_cell_side_angstrom": 10.51, "positions_angstrom": {"Al": [[9.339, 7.522, 2.759], [6.325, 0.148, 9.629], [7.262, 6.96, 4.904], [10.31, 0.223, 2.147], [5.924, 0.716, 4.384], [0.587, 9.251, 8.711], [3.415, 10.258, 5.027], [4.679, 10.449, 1.956], [3.671, 9.933, 8.064], [7.444, 3.729, 4.685], [8.293, 8.47, 10.202], [6.082, 9.273, 6.787], [3.813, 6.108, 0.758], [5.473, 8.15, 10.372], [4.47, 3.194, 4.271], [4.704, 7.867, 2.785], [1.776, 1.482, 1.235], [1.363, 2.913, 3.775], [0.284, 6.883, 0.627], [2.407, 7.24, 9.171]], "Hf": [[10.498, 9.272, 5.058], [9.395, 4.267, 1.742], [9.624, 1.059, 9.877], [7.288, 6.143, 7.805], [1.883, 5.897, 3.635], [7.75, 1.238, 6.597], [4.49, 2.852, 7.884], [7.107, 1.792, 1.601], [6.303, 5.156, 2.211], [0.415, 1.476, 6.824], [1.207, 4.137, 9.766], [2.235, 4.424, 6.531]], "O": [[6.799, 10.19, 5.464], [1.398, 2.713, 5.527], [8.084, 3.211, 3.005], [5.913, 4.856, 8.416], [1.019, 7.533, 4.906], [10.161, 5.307, 0.127], [7.205, 7.337, 9.348], [4.552, 8.868, 1.278], [4.471, 4.558, 1.231], [8.865, 3.083, 5.796], [8.769, 7.778, 4.445], [7.363, 3.914, 0.695], [6.508, 2.445, 7.71], [9.56, 0.466, 5.722], [7.69, 5.317, 5.655], [9.368, 6.327, 7.375], [9.206, 1.68, 7.972], [0.874, 7.9, 9.871], [0.458, 6.793, 2.399], [2.104, 5.821, 0.102], [2.883, 3.974, 8.433], [1.672, 10.405, 5.448], [7.542, 1.594, 9.992], [0.46, 3.576, 7.808], [5.831, 4.437, 4.071], [6.622, 7.609, 6.49], [9.398, 9.581, 9.4], [5.621, 6.724, 1.143], [2.898, 3.76, 3.541], [9.225, 7.814, 0.99], [10.324, 2.844, 0.195], [6.667, 2.162, 5.052], [0.84, 0.535, 8.514], [6.917, 9.376, 0.208], [2.86, 5.837, 5.336], [5.41, 0.948, 0.545], [6.306, 0.281, 2.765], [2.378, 2.915, 0.407], [5.015, 9.458, 9.082], [2.361, 8.851, 8.313], [0.842, 1.544, 2.804], [4.339, 9.574, 6.439], [8.327, 5.833, 2.482], [0.442, 4.26, 3.055], [8.87, 0.852, 1.462], [0.345, 5.162, 5.731], [4.252, 1.298, 4.602], [3.332, 6.694, 2.487], [8.372, 4.373, 8.43], [6.059, 7.05, 3.621], [3.341, 1.086, 1.821], [3.601, 1.154, 8.007], [5.391, 2.695, 2.454], [10.171, 9.32, 3.076], [4.047, 3.533, 6.047], [1.704, 6.184, 7.849], [0.727, 0.235, 0.627], [4.137, 9.386, 3.652], [5.12, 2.992, 9.833], [6.978, 10.347, 7.925], [4.056, 7.099, 9.776], [0.001, 8.642, 7.057]], "Ti": [[4.278, 2.696, 0.932], [6.96, 3.514, 9.278], [0.486, 6.877, 6.637], [9.505, 4.409, 6.857]]}}, "structure_relaxed_by_dft": {"cubic_cell_side_angstrom": 10.488, "positions_angstrom": {"Al": [[9.309, 7.497, 2.759], [6.308, 0.147, 9.602], [7.234, 6.936, 4.895], [10.305, 0.206, 2.135], [5.908, 0.697, 4.383], [0.587, 9.238, 8.695], [3.401, 10.243, 5.014], [4.661, 10.428, 1.953], [3.653, 9.935, 8.049], [7.451, 3.699, 4.665], [8.272, 8.456, 10.184], [6.057, 9.246, 6.797], [3.799, 6.101, 0.758], [5.462, 8.132, 10.343], [4.472, 3.186, 4.264], [4.69, 7.854, 2.773], [1.769, 1.493, 1.214], [1.371, 2.902, 3.766], [0.289, 6.866, 0.628], [2.398, 7.227, 9.15]], "Hf": [[10.469, 9.261, 5.044], [9.382, 4.252, 1.733], [9.608, 1.055, 9.852], [7.257, 6.132, 7.783], [1.87, 5.878, 3.632], [7.737, 1.217, 6.581], [4.504, 2.889, 7.88], [7.103, 1.772, 1.596], [6.285, 5.154, 2.208], [0.406, 1.492, 6.809], [1.203, 4.142, 9.731], [2.237, 4.42, 6.522]], "O": [[6.78, 10.15, 5.463], [1.403, 2.716, 5.515], [8.088, 3.167, 2.995], [5.893, 4.826, 8.372], [0.998, 7.507, 4.895], [10.133, 5.296, 0.122], [7.175, 7.325, 9.329], [4.532, 8.852, 1.263], [4.456, 4.555, 1.241], [8.859, 3.063, 5.777], [8.733, 7.765, 4.441], [7.369, 3.906, 0.702], [6.501, 2.421, 7.71], [9.532, 0.465, 5.711], [7.69, 5.292, 5.642], [9.334, 6.33, 7.352], [9.184, 1.69, 7.959], [0.865, 7.885, 9.849], [0.45, 6.766, 2.398], [2.087, 5.823, 0.111], [2.887, 3.988, 8.426], [1.662, 10.388, 5.426], [7.525, 1.591, 9.977], [0.459, 3.572, 7.786], [5.84, 4.416, 4.064], [6.581, 7.578, 6.474], [9.377, 9.559, 9.375], [5.612, 6.717, 1.135], [2.899, 3.76, 3.539], [9.197, 7.784, 0.989], [10.311, 2.834, 0.194], [6.656, 2.146, 5.045], [0.843, 0.541, 8.494], [6.899, 9.363, 0.211], [2.848, 5.846, 5.339], [5.39, 0.942, 0.534], [6.287, 0.278, 2.758], [2.379, 2.919, 0.389], [5.009, 9.429, 9.042], [2.357, 8.836, 8.294], [0.842, 1.539, 2.79], [4.321, 9.571, 6.426], [8.31, 5.811, 2.5], [0.447, 4.242, 3.049], [8.861, 0.826, 1.452], [0.339, 5.153, 5.715], [4.241, 1.301, 4.588], [3.319, 6.687, 2.482], [8.35, 4.375, 8.41], [6.032, 7.023, 3.612], [3.331, 1.098, 1.816], [3.613, 1.178, 8.012], [5.381, 2.689, 2.451], [10.162, 9.281, 3.061], [4.051, 3.531, 6.035], [1.68, 6.162, 7.85], [0.739, 0.227, 0.611], [4.133, 9.377, 3.638], [5.14, 3.011, 9.837], [6.984, 10.312, 7.92], [4.047, 7.078, 9.746], [0.002, 8.633, 7.043]], "Ti": [[4.272, 2.694, 0.935], [6.967, 3.495, 9.271], [0.483, 6.87, 6.623], [9.471, 4.413, 6.825]]}}, "run_times": ["melt and quench on the learned potential PET-MAD-S 1.6 (with VASP's single points, to correct its pressure), 6 runs (98 to 103 atoms): 6,436 to 7,456 s each on 4 vCPUs (AMD EPYC).", "r²SCAN+rVV10 relaxation in VASP, 6 runs (98 to 103 atoms): 226 to 747 s each on 16 vCPUs (AMD EPYC, Intel Xeon).", "r²SCAN response to a field in VASP, 4 runs (98 atoms): 541 to 2,013 s each on 16 vCPUs (AMD EPYC, Intel Xeon).", "r²SCAN+rVV10 force constants in VASP, 4 runs (98 atoms): 484 to 918 s each on 16 vCPUs (AMD EPYC).", "r²SCAN+rVV10 elastic constants in VASP, 6 runs (98 to 103 atoms): 576 to 1,250 s each on 16 vCPUs (AMD EPYC, Intel Xeon).", "HSE06 levels in VASP, 4 runs (98 atoms): 160 to 258 s each on 16 vCPUs (AMD EPYC, Intel Xeon).", "r²SCAN optical spectrum in VASP, 4 runs (98 atoms): 367 to 786 s each on 16 vCPUs (AMD EPYC, Intel Xeon)."]}